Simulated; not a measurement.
{"formula": "GaAs", "space_group": "F-43m", "property": "the elastic constants, and the bulk, shear and Young's moduli", "method": {"name": "small strains, starting from the crystal as relaxed in rVV10", "program": "VASP 6.6.1", "run_in": "rVV10", "as_run": ["VASP strained the relaxed crystal, in rVV10."], "in_general": "The cell is strained slightly along each independent direction, its atoms are relaxed, and the elastic constants are read from the stresses, in the ground state's own method and magnetic order. The moduli are Hill's means for a dense polycrystal at 0 K. They say how a perfect crystal gives at first, and nothing of when it yields or breaks. Our DFT code, VASP or ABINIT gives the forces and stresses, and our own scripts fit the constants to them. Outside our DFT code they also relax the atoms, and they correct VASP's stress for its cutoff."}, "notes": ["VASP strained the relaxed crystal, in rVV10."], "structure": {"cell": {"a": 5.783}, "sites": [["Ga", "4a", 0, 0, 0], ["As", "4c", 0.25, 0.25, 0.25]], "relaxed_in": "rVV10", "starting_structure": "a measured one from the Crystallography Open Database"}, "values": {"bulk_modulus_in_GPa": 58, "shear_modulus_in_GPa": 38, "Young's_modulus_in_GPa": 93}, "notes_on_the_results": {"notes": ["Elastic constants in GPa (atoms relaxed under strains of about 2%): C₁₁ = 93.3, C₁₂ = 40.5, C₄₄ = 48.3.", "A polycrystal, by Hill's mean: bulk modulus 58.1 GPa, shear modulus 37.9 GPa, Young's modulus 93.4 GPa, Poisson's ratio 0.23."]}, "run_times": {"this_calculation": ["The learned potential PET-OMat, finite-difference Hessian to precondition DFT's relaxation, 2 runs (2 atoms): 10 s each on 4 vCPUs (AMD EPYC).", "VASP, rVV10 relaxation in a fixed cell for the elastic constants, 2 runs (2 atoms, 20×20×20 k-mesh, 2 steps): 2.0 to 2.5 min each on 16 vCPUs (AMD EPYC).", "Together these used 75 vCPU-minutes."]}}